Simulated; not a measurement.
{"formula": "Sr8Cr3RuO16", "space_group": "I422", "property": "band gap", "method": {"name": "HSE06, without phonons or spin–orbit coupling", "program": "dft", "known_error": "In our tests on 44 magnetic insulators of 3d metals, HSE06 missed the measured gap, mostly an edge of absorption, by 0.7 eV on average, and was usually too wide."}, "notes": ["Whether the gap is direct is left open, since the calculated cell is nearly 4 copies of a smaller one, whose bands it folds together.", "An atomic sphere holds only a third to three quarters of a 4d or 5d ion's spin.", "The remaining notes are on the crystal's structure and ground state.", "r²SCAN+U can choose the wrong magnetic order, or give one to a crystal that really has none.", "With a U, an order of the d orbitals can distort a crystal far more than it really does."], "caution": "Some of these results are doubtful; see the notes after them.", "values": {"band_gap_eV": 1.86, "gap_type": null, "least_direct_gap_eV": null, "sizes_of_the_largest_moments_within_atomic_spheres_μB": {"Cr": 2.3, "Ru": 1.52, "O": 0.13}}, "structure": {"cell": {"a": 5.433, "c": 25.07}, "sites": [["Sr", "4e", 0, 0, 0.1787], ["Sr", "4e", 0, 0, 0.3199], ["Sr", "8f", 0, 0.5, 0.0738], ["Cr", "2a", 0, 0, 0], ["Cr", "4d", 0, 0.5, 0.25], ["Ru", "2b", 0, 0, 0.5], ["O", "4e", 0, 0, 0.0807], ["O", "4e", 0, 0, 0.4197], ["O", "8f", 0, 0.5, 0.173], ["O", "8g", 0.2507, 0.2507, 0], ["O", "8j", 0.2444, 0.7444, 0.25]], "relaxed_in": "r²SCAN+U (U = 1 eV on Cr)", "starting_structure": "a guess, made by putting other elements into another crystal's structure, and relaxing or resizing it with learned potentials"}, "ground_state": {"method": "r²SCAN+U", "program": "dft", "energy_above_hull_meV_per_atom": 0, "band_gap_eV": 0.59, "magnetic_order": "ferrimagnetic"}, "notes_on_the_results": {"notes": ["HSE06 can hold up moments and open a false gap in a compound of a 4d or 5d metal that is really a metal, as many ruthenates and molybdates are.", "The remaining notes are on the crystal's structure and ground state.", "The crystal's structure is within 0.1 Å of space group I4/mmm.", "The crystal's relaxation began in space group I4/mmm with 28 atoms in the primitive cell, and didn't keep that symmetry.", "The ground state leaves out spin–orbit coupling, which is strong on Ru, and can change or remove the moments, and with them the order and any gap."]}, "run_times": {"this_property": ["HSE06 single point with band energies (28 atoms, 25 k-points, bands at 8 k-points, spin-polarised): 1.9 min on 16 vCPUs (AMD EPYC)."]}}